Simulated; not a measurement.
{"formula": "Ga2AlSb3", "space_group": "I-4m2", "property": "point defect", "of": {"defect": "Si on Ga's site"}, "method": {"name": "HSE06 supercell at one k-point, with the atoms held where r²SCAN+rVV10 left them after a search in PBEsol, and corrected for its size", "program": "VASP 6.6.1, with our DFT code for the band gap and the permittivities, and pydefect 0.10.1 for the correction", "known_error": "Twenty donors' levels were 0.13 eV from measured ones on average, but the eight deeper than 0.1 eV were 0.3 off and the worst 1.2."}, "notes": ["Charges from +1 to −3 were calculated, in a supercell of 54 atoms whose images lie 13.0 Å apart. There, at one mean-value k-point, away from Γ, VASP relaxed 21 defect structures with PBEsol, and then, with r²SCAN+rVV10, the best at each charge that the defect held. A relaxation stops, often at its first step in the second functional, once it is predicted to gain under 4 meV more in the first or 8 meV in the second, and that gain is counted. One that runs out of steps may have up to 50 meV left. The size correction (after Kumagai and Oba) uses a static permittivity of 14.3 to 14.4 by axis.", "Only the nearest neighbours are listed, so longer bonds may be left out.", "The remaining notes are on the crystal's structure and ground state.", "Without spin–orbit coupling, a narrow gap in r²SCAN+rVV10 of a compound of Sb, Te, Hg or Tl can be too wide as well as too narrow.", "With spin–orbit coupling a gap in r²SCAN+rVV10 is usually too narrow, so it needn't be nearer the real one than the gap without."], "caution": "Some of these results are doubtful; see the notes after them.", "structure": {"cell": {"a": 4.329, "c": 18.37}, "sites": [["Ga", "4e", 0, 0, 0.3328], ["Al", "2a", 0, 0, 0], ["Sb", "2c", 0, 0.5, 0.25], ["Sb", "4f", 0, 0.5, 0.584]], "relaxed_in": "r²SCAN+rVV10", "starting_structure": "a guess, made by putting other elements into another crystal's structure, and relaxing or resizing it with learned potentials"}, "values": {"host_band_gap_eV": 1.18, "stable_charges": [1, 0], "further_charges_may_be_stable": true, "transition_levels": [{"charges": "+1/0", "above_valence_band_eV": null, "below_conduction_band_eV": null}]}, "ground_state": {"method": "r²SCAN+rVV10", "program": "our DFT code", "energy_above_hull_meV_per_atom": 3, "magnetic_order": "none"}, "notes_on_the_results": {"notes": ["VASP then ran HSE06 on three of the defect's structures and on the perfect cell, with the atoms held. Those are the states that were stable in r²SCAN or might become so, and the hybrid hasn't tested any other charge. The valence-band top is the perfect cell's highest level, moved by r²SCAN's step from its k-point to the true top, and the gap of 1.2 eV is HSE06's by our DFT code. These values leave out spin–orbit coupling, which narrows the ground state's gap by 0.21 eV.", "As the Fermi level rises through the gap, the defect's charge goes from +1 to 0. (+1/0) isn't settled: at a charge of 0, the search for a trapped electron found only one that has at most a quarter of its orbital on any one atom, and whose depth this method can't give. It isn't known whether the defect can turn negative.", "Counting from the valence-band top, the study from r²SCAN+rVV10's energies, in the same gap, has (+1/0) at 1.09 eV.", "At a charge of +1, it has 4 Sb at 2.63 Å, where Ga had 4 Sb at 2.65 Å.", "These further numbers aren't settled. By HSE06's own states, at +1, 0 and −1, (+1/0) lies 0.09 eV inside the conduction band."]}, "run_times": {"this_property": ["Our DFT code, r²SCAN single point, 2 runs (6 atoms): 6 s (64 k-points) and 9 s (243 k-points) on 4 vCPUs (AMD EPYC).", "Our DFT code, r²SCAN single point with band energies, 3 runs (6 atoms, 147 k-points): from 7 s (bands at 4 k-points) to 14 s (bands at 92 k-points) on 4 vCPUs (AMD EPYC), summing to 29 s.", "Our DFT code, HSE06 single point with band energies (6 atoms, 147 k-points, bands at 3 k-points): 72 s on 16 vCPUs (AMD EPYC).", "Our DFT code, r²SCAN DFPT Γ-point phonons, permittivity and Born charges with their ground state (6 atoms, 147 k-points, 1,176-point k-mesh for the density and further k-points of its own for the field's response): 53 s on 16 vCPUs (AMD EPYC).", "pydefect, finite-size charge corrections, 28 runs: 2 s each on 4 vCPUs, summing to 56 s.", "Its runs, timed or not, include those on the perfect crystal, and the semilocal search for the defect's structures."]}}